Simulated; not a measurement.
{"formula": "V3W2Cr4", "space_group": "P-3m1", "property": "plasma frequency and Fermi velocity", "method": {"name": "r²SCAN", "program": "The DFT code and BoltzTraP2 26.3.1", "known_error": "In our tests on 28 metals, its plasma frequencies missed the measured ones by 13% in the median and were mostly too high, most of all in the magnets Fe and FeSn, at 1.7 and 2.6 times the measured."}, "notes": ["BoltzTraP2 interpolated the bands from 1504 irreducible k-points. The sums over the Fermi surface are at 300 K, without spin–orbit coupling. The plasma frequency is Drude's, unscreened. All electrons are taken to have one mean free path λ, which isn't calculated. Correlations that make electrons heavier are left out.", "The remaining notes are on the crystal's structure and ground state.", "r²SCAN puts the magnetic metals Cr, Fe and Co too low in energy beside many of their compounds, so one that has been made can seem unstable, most of all where that element is among its competing phases."], "structure": {"cell": {"a": 4.175, "c": 7.718}, "sites": [["V", "1a", 0, 0, 0], ["V", "2d", "1/3", "2/3", 0.4373], ["W", "2d", "1/3", "2/3", 0.78], ["Cr", "2c", 0, 0, 0.339], ["Cr", "2d", "1/3", "2/3", 0.1112]], "relaxed_in": "r²SCAN", "starting_structure": "a calculated one from the Alexandria database"}, "values": {"plasma_frequency_eV": 5.63, "rms_fermi_velocity_1e5_m_per_s": 5.66, "resistivity_times_mean_free_path_1e-16_ohm_m2": 9.25, "lowest_plasma_frequency_eV": 5.3, "highest_plasma_frequency_eV": 5.78, "resistivity_times_mean_free_path_along_best_axis_1e-16_ohm_m2": 8.75, "resistivity_times_mean_free_path_along_worst_axis_1e-16_ohm_m2": 10.4}, "ground_state": {"method": "r²SCAN", "program": "dft", "energy_above_hull_meV_per_atom": 80, "magnetic_order": "none"}, "notes_on_the_results": {"notes": ["The plasma frequency is 5.78 eV in the ab plane and 5.30 along c, with a root mean square of 5.63. On their own k-mesh, these sums have 0.49 states per eV and atom at the Fermi level.", "The resistivity times λ is 8.75 × 10⁻¹⁶ Ω m² in the ab plane and 10.4 along c, with a harmonic mean of 9.25."]}, "run_times": {"this_property": ["r²SCAN single point with band energies (9 atoms, 450 k-points, bands at 84 k-points): 16 s on 4 vCPUs (AMD EPYC).", "r²SCAN single point with band energies, 7 runs (9 atoms, 450 k-points): from 11 s (bands at 214 k-points) to 19 s (bands at 752 k-points) on 16 vCPUs (AMD EPYC), summing to 1.7 min.", "BoltzTraP2, band interpolation and Boltzmann transport, 4 runs (9 atoms, 7 bands): from 7 s (84 irreducible k-points) to 26 s (1,504 irreducible k-points) on 4 vCPUs (AMD EPYC), summing to 53 s.", "Together these used 31 vCPU-minutes."]}}